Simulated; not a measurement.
{"formula": "BP", "space_group": "F-43m", "property": "point defect", "of": {"defect": "Al on B's site"}, "method": {"name": "r²SCAN supercell at one k-point, searched from several starting structures in PBEsol, corrected for its size, and set against HSE06's band edges, with the energies of the states that are stable or nearly so from a larger supercell of 128 atoms", "program": "VASP 6.6.1, with our DFT code for the band edges and the permittivity, and pydefect 0.10.1 for the correction", "known_error": "This sort of defect wasn't checked systematically, but donors' levels deeper than 0.1 eV were 0.4 eV from measured ones on average, and anion vacancies' 0.6 eV; formation energies were 0.5 eV off for Schottky and Frenkel pairs, nearly all in halides, and a like calculation of neutral oxygen vacancies was 0.8 eV off; those tests had no larger supercell."}, "notes": ["An electron that might trap itself beside it wasn't sought. Only the nearest neighbours are listed, so longer bonds may be left out.", "The remaining notes are on the crystal's structure and ground state.", "The gap in r²SCAN is typically 20 to 30% too narrow, by our tests."], "structure": {"cell": {"a": 4.537}, "sites": [["B", "4a", 0, 0, 0], ["P", "4c", 0.25, 0.25, 0.25]], "relaxed_in": "r²SCAN", "starting_structure": "a measured one from the Crystallography Open Database"}, "values": {"host_band_gap_eV": 1.96, "stable_charges": [0], "transition_levels": [], "formation_energy_with_fermi_level_at_valence_band_top_eV": {"0": 2.59}, "formation_energy_with_fermi_level_in_mid_gap_eV": 2.59, "growth_for_these_energies": {"favours_the_defect": "most", "chemical_potentials_from_elements_at_0_K_eV": {"Al": -0.79, "B": -0.26}, "in_equilibrium_with": ["solid AlP from the Materials Project"]}}, "ground_state": {"method": "r²SCAN", "program": "our DFT code", "energy_above_hull_meV_per_atom": 0, "magnetic_order": "none"}, "notes_on_the_results": {"notes": ["Charges from +2 to −2 were calculated, in a supercell of 54 atoms whose images lie 9.6 Å apart. There, at one mean-value k-point, away from Γ, VASP relaxed 13 defect structures with PBEsol, and then, with r²SCAN, the best at each charge that the defect held. A relaxation stops, often at its first step in the second functional, once it is predicted to gain under 4 meV more in the first or 8 meV in the second, and that gain is counted. One that runs out of steps may have up to 50 meV left. The size correction (after Kumagai and Oba) uses a static permittivity of 8.8.", "Aligned by the mean electrostatic potential, HSE06's valence-band top lies 0.39 eV below r²SCAN's, and its conduction-band bottom 0.13 eV above r²SCAN's, whose gap is 1.44 eV with the supercell's settings. Unless it is said below, a deep level stays put while those edges move, so its depth changes by that edge's shift.", "With r²SCAN, VASP also relaxed the states that are stable or nearly so in a larger supercell, of 128 atoms whose images lie 12.8 Å apart, and corrected them likewise. That changed their energies by −0.23 eV at 0. The results include those changes, while the structures and any other state's energy are the first cell's. Counting from the valence-band top, the first cell alone gave no level in the gap. A still larger cell might move the formation energy by up to as much again, either way.", "The defect is neutral at every Fermi level, with no level in the gap.", "At a charge of 0, it has 4 P at 2.17 Å, where B had 4 P at 1.96 Å."]}, "run_times": {"this_property": ["Our DFT code, r²SCAN single point (2 atoms, 7×7×7 k-mesh): 2 s on 4 vCPUs (AMD EPYC).", "Our DFT code, HSE06 single point with band energies (2 atoms, 9×9×9 k-mesh, bands at 3 k-points): 10 s on 16 vCPUs (AMD EPYC).", "Our DFT code, r²SCAN single point with band energies (2 atoms, 9×9×9 k-mesh, bands at 4 k-points): 2 s on 4 vCPUs (AMD EPYC).", "Our DFT code, r²SCAN DFPT Γ-point phonons, permittivity and Born charges with their ground state (2 atoms, 7×7×7 k-mesh, 7×7×7 k-mesh for the density and further k-points of its own for the field's response): 4 s on 4 vCPUs (AMD EPYC).", "pydefect, finite-size charge corrections, 12 runs: 2 to 3 s each on 4 vCPUs (AMD EPYC), summing to 25 s.", "Its runs, timed or not, include those on the perfect crystal, and any on an element, but not those behind its hull of competing phases."]}}